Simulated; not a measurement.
{"formula": "AgMoCl4", "space_group": "C2/c", "property": "band gap", "method": {"name": "HSE06, without phonons or spin–orbit coupling", "program": "dft", "known_error": "In our one test on a magnet of a 4d or 5d metal HSE06's gap was about 2 eV wider than the measured one, and in 44 magnetic insulators of 3d metals it missed by 0.7 eV on average."}, "notes": ["Whether the gap is direct is judged in the zone of the magnetic cell, which is twice as large as the crystal's primitive cell and folds its bands.", "Excitations within a partly filled d shell can absorb light far below this gap.", "An atomic sphere holds only a third to three quarters of a 4d or 5d ion's spin.", "The remaining notes are on the crystal's structure and ground state.", "r²SCAN+U+rVV10 can choose the wrong magnetic order, or give one to a crystal that really has none."], "caution": "The crystal's structure or ground state is in some doubt; see the notes after the results.", "values": {"band_gap_eV": 3.07, "gap_type": "indirect", "least_direct_gap_eV": 3.1, "sizes_of_the_largest_moments_within_atomic_spheres_μB": {"Mo": 2.1}}, "structure": {"cell": {"a": 12.422, "b": 7.933, "c": 6.347, "beta": 111.24}, "sites": [["Ag", "4e", 0, 0.1014, 0.25], ["Mo", "4e", 0, 0.6194, 0.25], ["Cl", "8f", 0.1214, 0.1634, 0.9945], ["Cl", "8f", 0.1211, 0.3968, 0.5122]], "relaxed_in": "r²SCAN+U+rVV10 (U = 2.7 eV on Mo)", "starting_structure": "a calculated one from the Alexandria database"}, "ground_state": {"method": "r²SCAN+U+rVV10", "program": "dft", "energy_above_hull_meV_per_atom": 24, "band_gap_eV": 2.8, "magnetic_order": "antiferromagnetic"}, "notes_on_the_results": {"notes": ["The remaining notes are on the crystal's structure and ground state.", "A U works against bonds between atoms of Mo or W, and favours moments in their place. In this crystal, atoms of Mo or W have moments, and their polyhedra share edges or faces. Not all such neighbours really bond. But if these do, their moments, their couplings and the gap may be false, and a form with shorter bonds may be more stable.", "The gap in r²SCAN+U+rVV10 may be too narrow, but a U on Mo or W can also open a gap in a crystal that is really a metal."]}, "run_times": {"this_property": ["HSE06 single point with band energies (24 atoms, 18 k-points, bands at 9 k-points, spin-polarised): 42 s on 32 vCPUs (AMD EPYC).", "PBEsol+U single point (24 atoms, 6 k-points, spin-polarised): 15 s on 4 vCPUs (Intel Xeon).", "HSE06 single point (24 atoms, 18 k-points, spin-polarised): 22 s on 32 vCPUs (AMD EPYC).", "Together these used 35 vCPU-minutes."]}}